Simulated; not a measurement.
{"material": "amorphous Al₆₅Y₂₇Si₈ oxynitride with 11% N", "family": "amorphous high-κ oxides", "design": {"base": "Al", "second": "Y", "second_percent": 27, "third": "Si", "third_percent": 8, "fourth": null, "fourth_percent": 0, "nitrogen": 11}, "nominal_atomic_percent": {"Al": 26.43, "N": 6.53, "O": 52.82, "Si": 3.25, "Y": 10.98}, "method": "One cell of this glass, which learned potentials quenched from the melt and DFT then relaxed. One cell's values scatter about the glass's. Springs kept the hot anions from pairing. So fast a quench leaves more disorder than a real glass has, and the composition may really crystallise or unmix. VASP then calculated the cells in r²SCAN+rVV10 at one k-point, without spin. A cell counts as relaxed if no force is over 0.15 eV/Å. A learned potential proposes how the ions follow a strain or a field, and directions in which it slides are pinned. That can leave one cell's modulus a fifth too high. The moduli are Voigt's averages, an upper bound. Neighbours are counted within 1.32 times the cation's usual distance to its three nearest anions, and their means are over the cations. The mean bond length averages each kind of bond's median. The formation energy is from the elements' crystals and molecules, whose runs had their own cutoff and k-meshes, with no correction. The electrons' responses are plain r²SCAN's. The spectrum is of independent electrons on a finer mesh, with the empty bands raised by HSE06's shift. Tauc's line is fitted where α is 30,000 to 200,000 per cm, and no gap is given where it ends well below the cells' lowest transitions. The index is at 633 nm, from ε∞ in a finite field, with that spectrum's dispersion.", "check_against_measurements": {"summary": "Against measurements on dense films and bulk glasses of oxides and oxynitrides, this method's mean error, and its root-mean-square error in a change, were: density 1% low and 5% (45 cases); Young's modulus 18% low and 21% (29 cases); index 1% high and 3% (34 cases); dielectric constant κ 3% low and 37% (76 cases); Tauc gap 13% low and 23% (31 cases, and 1 with no value). Over amorphous materials of all sorts, they were 1% high and 2% for 50 bond lengths, and 1% high and 13% for 53 coordination numbers. No formation energy or thermal conductivity was compared.", "properties": {"density": {"bar": "met", "least_change_taken_as_resolved": "12%"}, "Young's modulus": {"bar": "missed, with an error in a change of 21% (23% among films), against a bar of 11% and 64% for predicting no change", "least_change_taken_as_resolved": "26%"}, "refractive index": {"bar": "missed, with an error in a change of 4.1% among films, against a bar of 3.5% and 19% for predicting no change", "least_change_taken_as_resolved": "7%"}, "dielectric constant κ": {"bar": "missed, with an error in a change of 37% (45% among films), against a bar of 15% and 90% for predicting no change", "least_change_taken_as_resolved": "57%"}, "Tauc gap": {"bar": "missed, with an error in a change of 23%, against a bar of 9% and 39% for predicting no change", "least_change_taken_as_resolved": "26%"}, "mean bond length": {"bar": "missed, with an error in a change of 2.7% among films, against a bar of 2% and 22% for predicting no change", "least_change_taken_as_resolved": "4%"}, "mean coordination number": {"bar": "missed, with an error in a change of 13% (15% among films), against a bar of 10% and 69% for predicting no change", "least_change_taken_as_resolved": "17%"}}}, "atoms_in_the_cell": {"Al": 26, "N": 7, "O": 51, "Si": 3, "Y": 11}, "density_g_per_cm3": 3.602, "youngs_modulus_gpa": 127.124, "mean_coordination": 4.825, "mean_bond_length_angstrom": 1.992, "formation_energy_ev_per_atom": -3.129, "static_dielectric_constant": 10.296, "refractive_index": 1.788, "tauc_gap_ev": 4.969, "bulk_modulus_gpa": 102.961, "shear_modulus_gpa": 49.112, "electronic_dielectric_constant": 3.124, "hse06_gap_between_levels_at_gamma_ev": 4.162, "failures": [], "structure_from_the_learned_potential": {"cubic_cell_side_angstrom": 10.728, "positions_angstrom": {"Al": [[10.712, 10.604, 5.507], [9.028, 2.856, 8.328], [0.152, 2.323, 3.522], [2.55, 7.266, 6.46], [7.484, 6.08, 0.932], [9.681, 8.269, 3.223], [2.889, 3.486, 3.519], [8.233, 5.857, 7.846], [5.181, 1.812, 7.611], [4.881, 6.818, 0.935], [7.074, 1.371, 10.523], [5.996, 6.397, 3.493], [2.625, 0.612, 10.704], [0.92, 8.757, 1.171], [9.587, 8.033, 9.889], [8.806, 5.32, 4.446], [4.656, 2.624, 1.331], [3.647, 4.382, 6.848], [2.664, 6.432, 3.025], [2.712, 1.746, 5.546], [1.4, 3.21, 9.212], [2.741, 4.658, 0.77], [1.681, 8.605, 4.26], [2.47, 0.5, 2.553], [6.995, 8.828, 4.739], [6.127, 1.164, 4.944]], "N": [[10.689, 9.118, 4.414], [9.836, 3.678, 4.504], [1.922, 1.895, 3.652], [1.497, 10.462, 1.19], [2.042, 4.781, 2.519], [7.41, 2.153, 4.316], [1.411, 1.473, 9.674]], "O": [[3.735, 10.397, 9.662], [1.406, 0.729, 6.083], [9.943, 10.074, 7.007], [6.039, 1.906, 9.118], [9.068, 5.742, 6.193], [6.54, 6.145, 8.048], [4.99, 8.387, 0.198], [8.616, 1.599, 9.465], [9.919, 1.155, 4.532], [5.867, 10.161, 4.236], [5.958, 9.334, 8.574], [4.492, 3.311, 2.907], [9.764, 6.463, 3.428], [8.813, 2.146, 6.738], [3.695, 1.119, 1.372], [5.901, 7.473, 4.852], [7.2, 5.161, 3.794], [1.625, 8.793, 6.19], [2.405, 7.008, 4.659], [5.086, 3.567, 7.322], [1.048, 6.413, 7.049], [8.508, 4.725, 1.262], [4.283, 1.108, 4.763], [8.059, 8.889, 3.408], [2.374, 4.268, 8.096], [4.383, 6.42, 2.67], [4.133, 9.43, 6.122], [3.03, 9.845, 3.717], [3.527, 1.419, 7.183], [3.123, 7.951, 8.114], [1.204, 4.522, 10.539], [10.656, 3.483, 8.21], [1.675, 7.803, 2.442], [8.216, 0.864, 1.211], [5.964, 5.612, 0.2], [9.936, 8.922, 1.608], [7.637, 8.798, 6.353], [6.599, 7.198, 2.01], [10.288, 2.636, 1.893], [2.722, 3.623, 5.446], [8.127, 4.289, 8.671], [3.893, 6.065, 6.583], [9.354, 7.131, 8.401], [6.335, 2.67, 0.802], [8.405, 7.314, 0.186], [9.059, 9.709, 9.847], [6.211, 10.567, 0.065], [0.607, 7.844, 10.353], [3.285, 6.254, 0.249], [6.29, 0.856, 6.643], [3.857, 3.539, 0.063]], "Si": [[8.838, 2.324, 5.132], [4.287, 10.168, 4.735], [5.165, 9.638, 9.952]], "Y": [[10.59, 4.886, 1.684], [10.244, 0.719, 0.212], [5.443, 7.691, 7.124], [1.978, 6.494, 9.224], [5.945, 4.21, 9.302], [7.669, 9.242, 1.213], [0.504, 4.456, 6.405], [7.917, 2.851, 2.286], [10.12, 7.946, 6.445], [7.937, 10.456, 7.845], [2.495, 10.248, 7.683]]}}, "structure_relaxed_by_dft": {"cubic_cell_side_angstrom": 10.727, "positions_angstrom": {"Al": [[10.711, 10.611, 5.517], [9.037, 2.857, 8.328], [0.158, 2.33, 3.519], [2.538, 7.272, 6.469], [7.478, 6.075, 0.933], [9.685, 8.274, 3.216], [2.906, 3.49, 3.521], [8.233, 5.855, 7.845], [5.195, 1.811, 7.601], [4.88, 6.816, 0.939], [7.081, 1.368, 10.514], [5.986, 6.386, 3.496], [2.625, 0.62, 10.712], [0.923, 8.752, 1.168], [9.58, 8.028, 9.888], [8.8, 5.318, 4.452], [4.663, 2.63, 1.322], [3.655, 4.379, 6.85], [2.654, 6.435, 3.029], [2.72, 1.741, 5.544], [1.407, 3.209, 9.211], [2.741, 4.666, 0.766], [1.677, 8.61, 4.277], [2.478, 0.498, 2.558], [6.995, 8.819, 4.732], [6.127, 1.159, 4.933]], "N": [[10.682, 9.138, 4.406], [9.827, 3.683, 4.49], [1.93, 1.9, 3.656], [1.507, 10.459, 1.194], [2.039, 4.776, 2.521], [7.416, 2.143, 4.303], [1.407, 1.473, 9.685]], "O": [[3.728, 10.396, 9.67], [1.409, 0.731, 6.087], [9.935, 10.08, 7.014], [6.051, 1.894, 9.107], [9.053, 5.747, 6.195], [6.537, 6.138, 8.046], [4.997, 8.394, 0.225], [8.622, 1.601, 9.467], [9.929, 1.167, 4.542], [5.869, 10.151, 4.227], [5.938, 9.321, 8.57], [4.508, 3.317, 2.903], [9.754, 6.467, 3.436], [8.816, 2.165, 6.736], [3.702, 1.128, 1.379], [5.895, 7.471, 4.849], [7.191, 5.154, 3.811], [1.616, 8.798, 6.191], [2.409, 7.014, 4.667], [5.102, 3.567, 7.313], [1.032, 6.411, 7.045], [8.508, 4.726, 1.272], [4.282, 1.099, 4.758], [8.056, 8.876, 3.399], [2.38, 4.259, 8.092], [4.374, 6.419, 2.672], [4.13, 9.408, 6.112], [3.026, 9.837, 3.714], [3.54, 1.417, 7.177], [3.099, 7.961, 8.127], [1.203, 4.529, 10.533], [10.666, 3.484, 8.208], [1.652, 7.791, 2.448], [8.212, 0.859, 1.207], [5.96, 5.607, 0.196], [9.939, 8.929, 1.598], [7.646, 8.79, 6.345], [6.589, 7.184, 2.01], [10.296, 2.647, 1.885], [2.748, 3.621, 5.439], [8.141, 4.293, 8.683], [3.88, 6.071, 6.609], [9.351, 7.132, 8.398], [6.339, 2.674, 0.784], [8.41, 7.301, 0.191], [9.03, 9.697, 9.842], [6.214, 10.568, 0.059], [0.602, 7.853, 10.345], [3.279, 6.264, 0.246], [6.296, 0.846, 6.631], [3.855, 3.543, 0.059]], "Si": [[8.837, 2.331, 5.128], [4.288, 10.155, 4.73], [5.158, 9.635, 9.955]], "Y": [[10.589, 4.906, 1.672], [10.246, 0.717, 0.225], [5.442, 7.685, 7.12], [1.957, 6.489, 9.214], [5.96, 4.204, 9.299], [7.665, 9.245, 1.208], [0.51, 4.451, 6.402], [7.92, 2.846, 2.274], [10.099, 7.954, 6.439], [7.933, 10.446, 7.86], [2.491, 10.25, 7.691]]}}, "run_times": ["melt and quench on the learned potential PET-MAD-S 1.6 (with VASP's single points, to correct its pressure), 6 runs (98 to 101 atoms): 5,494 to 8,224 s each on 4 vCPUs (AMD EPYC).", "r²SCAN+rVV10 relaxation in VASP, 6 runs (98 to 101 atoms): 185 to 381 s each on 16 vCPUs (AMD EPYC, Intel Xeon).", "r²SCAN response to a field in VASP, 4 runs (98 to 101 atoms): 1,106 to 2,168 s each on 16 vCPUs (AMD EPYC, Intel Xeon).", "r²SCAN+rVV10 force constants in VASP, 4 runs (98 to 101 atoms): 488 to 614 s each on 16 vCPUs (AMD EPYC).", "r²SCAN+rVV10 elastic constants in VASP, 6 runs (98 to 101 atoms): 648 to 1,317 s each on 16 vCPUs (AMD EPYC, Intel Xeon).", "HSE06 levels in VASP, 4 runs (98 to 101 atoms): 112 to 220 s each on 16 vCPUs (AMD EPYC, Intel Xeon).", "r²SCAN optical spectrum in VASP, 4 runs (98 to 101 atoms): 384 to 833 s each on 16 vCPUs (AMD EPYC, Intel Xeon)."]}